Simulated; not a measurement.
{"guest": "N", "face": "Ir(111)", "about": "N on the face and between the atoms under it. That bears on whether it gathers at the face of a growing film of Ir, or is buried in it. The face was cut from the crystal with a = 3.86 Å.", "coverage": "1 N atom in the cell, or 1.7 on each nm²", "method": "Plane-wave PAW DFT in VASP 6.6.1, with its usual datasets at 450 eV. rev-vdW-DF2 made the structures, from the proposals of the learned potential PET-MAD. RPBE, BEEF-vdW and r²SCAN+rVV10 are single points on those, with all lengths scaled to each one's own lattice. The face is an ideal one, in a small cell with no other defect, and energies are electronic unless they say otherwise. The slab is Ir54, 11.1 Å thick with its lowest 18 atoms held, in a cell of 0.58 nm² by 24.6 Å. Its k-mesh is 3×3 for structures and 4×4 shifted for energies, which are extrapolated from a Gaussian smearing of 0.2 eV, and have a dipole correction. The slab's runs have no spin, and each state was tested for a magnet from one start in rev-vdW-DF2. Against rev-vdW-DF2's, lengths are +0.7% in RPBE, +0.6% in BEEF-vdW, -0.4% in r²SCAN+rVV10. A depth is measured from the surface that a ball of radius 4 Å traces as it rolls over the film's nuclei. An atom is on the face where that is negative, shallow down to 2.15 Å, and deep from there to 4.3 Å.", "search": "PET-MAD relaxed 67 starts of the atom, on the face and under it, and found 11 minima that leave the other atoms on their sites. DFT relaxed the lowest few of each zone. A zone's state is the lowest that ended there. Any structure in which whole planes of the film had slid was set aside, even if lower, since these values are for the unfaulted film. PET-MAD then tried 22 bands between near minima, and 48 pushes of the atom. A top is the highest saddle that DFT converged on the lowest route that was found between two states, and was followed down on both sides. A route may begin at any site on the face whose depth is less than −0.8 Å, since moves along the face are taken to be easier. A lower state or route may exist, and a hop this near the face needn't have the bulk's barrier.", "known_errors": ["Our check against measurements, mostly quoted ones, had only lone atoms in pure metals, with no halogen and only two on a lattice site. It added the interstitials' zero-point energies. For the deepest H's energy against the enthalpy of solution in the bulk, in 14 cases (H), rev-vdW-DF2 was off by a mean 0.11 eV (24% of their mean size), and by 21% in the changes between them, which met our mark. The first figure is 42% in RPBE, 52% in BEEF-vdW and 23% in r²SCAN+rVV10. For the face's state against the deepest, beside the enthalpy of segregation, in 15 cases (C, S, Si and H), rev-vdW-DF2 was off by a mean 0.29 eV (23% of their mean size), and by 56% in the changes between them, which missed our mark. The first figure is 25% in RPBE, 25% in BEEF-vdW and 30% in r²SCAN+rVV10. Those on a lattice site were off by 0.70 eV (50%) and 0.75 eV (79%), against measurements that we had marked beforehand as weak.", "For the barriers against measured ones, most of which are of diffusion in the bulk and were set beside the inner hop's, in 15 cases (C, H, N and O), rev-vdW-DF2 was off by a mean 0.24 eV (18% of their mean size), and by 34% in the changes between them, which missed our mark. The first figure is 17% in RPBE, 19% in BEEF-vdW and 19% in r²SCAN+rVV10.", "In random samples, the differences between a case's states and tops moved by a mean 0.01 eV (1% of their mean size) and at most 0.10 eV, in 174 cases, with two more k-points each way in rev-vdW-DF2. Lone atoms' formation energies then moved by a mean 0.01 eV (1% of their mean size) and at most 0.14 eV, in 171 cases. The Bader charges' grid wasn't tested.", "Our DFT code, a second code with its own datasets, differed on the energies between states and tops by a mean 0.02 eV (1% of their mean size) and at most 0.14 eV, in 122 cases, and in r²SCAN+rVV10 by a mean 0.02 eV (1% of their mean size) and at most 0.15 eV, in 122 cases. It didn't repeat the formation energies.", "On lattice sites, a larger slab moved those differences in rev-vdW-DF2 by a mean 0.11 eV (13% of their mean size) and at most 0.53 eV, in 18 cases, and the formation energies by a mean 0.09 eV (5% of their mean size) and at most 0.59 eV, in 20 cases.", "Between the atoms, a larger slab moved those differences in rev-vdW-DF2 by a mean 0.08 eV (4% of their mean size) and at most 0.37 eV, in 9 cases, and the formation energies by a mean 0.05 eV (4% of their mean size) and at most 0.20 eV, in 9 cases.", "With three times the starts, on the same potential, 1 of 119 states and 1 of 15 tops were new or over 0.05 eV lower."], "states": {"on the face": {"formation_energy_eV": {"from": "NH3 less 3/2 H2, in the gas", "rev-vdW-DF2": 0.56, "RPBE": 0.9, "BEEF-vdW": 0.73, "r²SCAN+rVV10": 0.69, "range": "0.34 eV, 47% of their mean size", "signs": "agree"}, "in_rev-vdW-DF2": {"depth_Å": -1.42, "height_over_the_clean_face's_outermost_atoms_Å": 1.13, "nearest_neighbours_Å": {"Ir": [1.96, 1.96, 1.96]}, "bader_charge_e": -0.69, "largest_move_of_a_film_atom_Å": 0.1, "strain_energy_of_the_film_without_its_guests_on_the_structures_mesh_eV": 0.24, "wavenumbers_cm-1": "464 466 541", "it_and_its_neighbours_Å": "N 0.00 0.00 1.13; Ir -1.43 -0.82 0.07; Ir 0.00 1.65 0.07; Ir 1.43 -0.82 0.07"}}, "shallow": {"formation_energy_eV": {"from": "NH3 less 3/2 H2, in the gas", "rev-vdW-DF2": 2.5, "RPBE": 2.9, "BEEF-vdW": 2.65, "r²SCAN+rVV10": 2.68, "range": "0.40 eV, 15% of their mean size", "signs": "agree"}, "energy_over_that_on_the_face_eV": {"rev-vdW-DF2": 1.94, "RPBE": 2.0, "BEEF-vdW": 1.92, "r²SCAN+rVV10": 1.99, "range": "0.08 eV, 4% of their mean size", "signs": "agree"}, "in_rev-vdW-DF2": {"depth_Å": 0.25, "height_over_the_clean_face's_outermost_atoms_Å": -0.39, "nearest_neighbours_Å": {"Ir": [1.93, 1.93, 1.93, 1.95]}, "bader_charge_e": -0.81, "largest_move_of_a_film_atom_Å": 0.37, "strain_energy_of_the_film_without_its_guests_on_the_structures_mesh_eV": 1.8, "wavenumbers_cm-1": "630 640 654", "it_and_its_neighbours_Å": "N 0.00 0.00 -0.39; Ir 0.00 1.80 0.30; Ir -1.56 -0.90 0.30; Ir 1.56 -0.90 0.30; Ir 0.00 0.00 -2.34"}}, "deep": {"formation_energy_eV": {"from": "NH3 less 3/2 H2, in the gas", "rev-vdW-DF2": 3.6, "RPBE": 3.99, "BEEF-vdW": 3.75, "r²SCAN+rVV10": 3.82, "range": "0.39 eV, 10% of their mean size", "signs": "agree"}, "energy_over_that_on_the_face_eV": {"rev-vdW-DF2": 3.04, "RPBE": 3.1, "BEEF-vdW": 3.02, "r²SCAN+rVV10": 3.13, "range": "0.11 eV, 4% of their mean size", "signs": "agree"}, "in_rev-vdW-DF2": {"depth_Å": 3.46, "height_over_the_clean_face's_outermost_atoms_Å": -3.63, "nearest_neighbours_Å": {"Ir": [1.92, 1.92, 1.92, 1.92]}, "bader_charge_e": -0.82, "largest_move_of_a_film_atom_Å": 0.46, "strain_energy_of_the_film_without_its_guests_on_the_structures_mesh_eV": 1.75, "wavenumbers_cm-1": "681 683 754", "it_and_its_neighbours_Å": "N 0.00 0.00 -3.63; Ir 0.00 0.00 -1.72; Ir -1.51 0.87 -4.44; Ir 0.00 -1.74 -4.44; Ir 1.51 0.87 -4.44"}}}, "barriers": {"rates": "By transition-state theory for one atom, at kT/h over the highest in free energy of the top and the two states, with no tunnelling or count of equivalent paths. Only that atom vibrates, harmonically and as in rev-vdW-DF2, with modes under 50 cm⁻¹ raised to that. At a top it has the two modes across its own motion.", "°C": [200, 300, 400], "from the face to the shallow state": {"route": "PET-MAD's route has 1 saddle.", "inward": {"barrier_eV": {"rev-vdW-DF2": 2.06, "RPBE": 2.07, "BEEF-vdW": 2.03, "r²SCAN+rVV10": 2.11, "range": "0.08 eV, 4% of their mean size"}, "rev-vdW-DF2_zero_point_change_to_the_top_eV": 0.0, "rev-vdW-DF2_prefactor_at_300_°C_per_s": "5.9e+12", "log10_rate_constant_per_s": {"rev-vdW-DF2": [-9.2, -5.4, -2.7], "RPBE": [-9.3, -5.4, -2.7], "BEEF-vdW": [-8.9, -5.1, -2.4], "r²SCAN+rVV10": [-9.8, -5.8, -3.0], "range": [0.9, 0.7, 0.6]}}, "outward": {"barrier_eV": {"rev-vdW-DF2": 0.13, "RPBE": 0.07, "BEEF-vdW": 0.11, "r²SCAN+rVV10": 0.13, "range": "0.06 eV, 55% of their mean size"}, "rev-vdW-DF2_zero_point_change_to_the_top_eV": -0.03, "rev-vdW-DF2_prefactor_at_300_°C_per_s": "8.6e+12", "log10_rate_constant_per_s": {"rev-vdW-DF2": [11.9, 12.1, 12.2], "RPBE": [12.4, 12.6, 12.7], "BEEF-vdW": [12.1, 12.3, 12.4], "r²SCAN+rVV10": [11.8, 12.1, 12.2], "range": [0.6, 0.5, 0.5]}}, "top_in_rev-vdW-DF2": {"depth_Å": -0.09, "height_over_the_clean_face's_outermost_atoms_Å": -0.17, "nearest_neighbours_Å": {"Ir": [1.89, 1.9, 1.9, 2.1]}, "bader_charge_e": -0.84, "largest_move_of_a_film_atom_Å": 0.36, "strain_energy_of_the_film_without_its_guests_on_the_structures_mesh_eV": 1.67, "wavenumbers_cm-1": "732 734", "it_and_its_neighbours_Å": "N 0.00 0.00 -0.17; Ir 0.00 1.86 0.21; Ir 1.61 -0.94 0.19; Ir -1.61 -0.94 0.19; Ir 0.00 -0.01 -2.26"}, "minima_on_its_two_sides_in_rev-vdW-DF2": {"outer": {"is": "on the face", "depth_Å": -1.42, "eV_against_the_top_on_the_structures_mesh": -2.07}, "inner": {"is": "shallow", "depth_Å": 0.26, "eV_against_the_top_on_the_structures_mesh": -0.08}}}, "from the shallow state to the deep state": {"route": "PET-MAD's route has 5 saddles, of which DFT tried the highest 1. DFT tried the tops of 2 routes.", "inward": {"no_single_barrier_or_rate": "In rev-vdW-DF2 on the structures' mesh, the route passes a minimum 1.98 eV under this state, at a depth of -1.4 Å, from which it has to climb 5.46 eV. That minimum would hold the atom, and the top's height wouldn't give the time that this way takes.", "top_over_this_state_eV": {"rev-vdW-DF2": 3.45, "RPBE": 3.33, "BEEF-vdW": 3.3, "r²SCAN+rVV10": 3.65, "range": "0.35 eV, 10% of their mean size"}}, "outward": {"barrier_eV": {"rev-vdW-DF2": 2.35, "RPBE": 2.24, "BEEF-vdW": 2.2, "r²SCAN+rVV10": 2.5, "range": "0.30 eV, 13% of their mean size"}, "rev-vdW-DF2_zero_point_change_to_the_top_eV": -0.03, "rev-vdW-DF2_prefactor_at_300_°C_per_s": "8.8e+12", "log10_rate_constant_per_s": {"rev-vdW-DF2": [-11.9, -7.5, -4.4], "RPBE": [-10.6, -6.5, -3.6], "BEEF-vdW": [-10.2, -6.1, -3.3], "r²SCAN+rVV10": [-13.5, -8.8, -5.6], "range": [3.3, 2.7, 2.3]}}, "top_in_rev-vdW-DF2": {"depth_Å": 1.77, "height_over_the_clean_face's_outermost_atoms_Å": -1.98, "nearest_neighbours_Å": {"Ir": [1.84, 1.84, 1.85]}, "bader_charge_e": -0.77, "largest_move_of_a_film_atom_Å": 0.37, "strain_energy_of_the_film_without_its_guests_on_the_structures_mesh_eV": 2.42, "wavenumbers_cm-1": "814 859", "it_and_its_neighbours_Å": "N 0.00 0.00 -1.98; Ir -1.53 -0.96 -2.30; Ir 0.07 1.81 -2.30; Ir 1.60 -0.93 -1.91"}, "minima_on_its_two_sides_in_rev-vdW-DF2": {"outer": {"is": "shallow", "depth_Å": 0.4, "eV_against_the_top_on_the_structures_mesh": -2.81}, "inner": {"is": "deep", "depth_Å": 2.55, "eV_against_the_top_on_the_structures_mesh": -2.16}}}}, "run_times": ["rev-vdW-DF2 single points on a crystal at several volumes in VASP (1 atoms): 359 s on 16 vCPUs (AMD EPYC).", "RPBE single points on a crystal at several volumes in VASP (1 atoms): 35 s on 16 vCPUs (AMD EPYC).", "BEEF-vdW single points on a crystal at several volumes in VASP (1 atoms): 226 s on 16 vCPUs (Intel Xeon).", "r²SCAN+rVV10 single points on a crystal at several volumes in VASP (1 atoms): 80 s on 16 vCPUs (AMD EPYC).", "a search with the learned potential PET-MAD, 7 runs (54 to 55 atoms): 19 to 6,033 s each on 16 vCPUs (AMD EPYC, Intel Xeon).", "rev-vdW-DF2 relaxation of a slab in VASP, with the learned potential PET-MAD choosing the steps, 10 runs (54 to 55 atoms): 757 to 2,307 s each on 16 vCPUs (AMD EPYC, Intel Xeon).", "rev-vdW-DF2 single point on a slab in VASP, with Bader's charges by critic2, 7 runs (54 to 55 atoms): 440 to 618 s each on 16 vCPUs (AMD EPYC, Intel Xeon).", "RPBE, BEEF-vdW and r²SCAN+rVV10 single points on a slab in VASP, 6 runs (54 to 55 atoms): 1,442 to 3,185 s each on 16 vCPUs (AMD EPYC, Intel Xeon).", "rev-vdW-DF2 test for spin in VASP (54 atoms): 1,408 s on 16 vCPUs (AMD EPYC).", "rev-vdW-DF2 test for spin, force constants of a guest, and single point without it in VASP, 5 runs (55 atoms): 1,860 to 3,679 s each on 16 vCPUs (AMD EPYC, Intel Xeon).", "rev-vdW-DF2 search for a saddle in VASP, with the learned potential PET-MAD choosing the steps, 3 runs (55 atoms): 1,709 to 3,301 s each on 16 vCPUs (Intel Xeon).", "rev-vdW-DF2 relaxations from a saddle's two sides in VASP, with the learned potential PET-MAD choosing the steps, 2 runs (55 atoms): 1,868 to 4,263 s each on 16 vCPUs (AMD EPYC, Intel Xeon).", "rev-vdW-DF2 band between two minima in VASP, with the learned potential PET-MAD choosing the steps (55 atoms): 12,229 s on 32 vCPUs (AMD EPYC).", "rev-vdW-DF2 relaxation of a molecule, and its single points in four functionals, in VASP, 2 runs (2 to 4 atoms): 132 to 197 s each on 16 vCPUs (AMD EPYC, Intel Xeon)."]}